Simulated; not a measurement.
{"fragment": "CH3CO", "formula": "C2H3O", "face": "Cu(111)", "about": "Part of a network of reactions for the thermal atomic layer deposition of Cu on itself. The slab was cut from the crystal at rev-vdW-DF2's lattice (a = 3.608 Å), and is 6.2 Å thick, with its lowest 50% of atoms held. In rev-vdW-DF2's tests of this slab with Cl, CO and an adatom, a finer k-mesh than the energies' moved an energy of adsorption by up to 0.02 eV (1.4%), a wider cell (where the site was the same) by 0.03 eV (2.2%), and more held layers by 0.04 eV (3.0%), where the percentages are of those energies' mean size.", "method": "Plane-wave PAW DFT. rev-vdW-DF2 made the structures and vibrations, from starts that learned potentials proposed, and r²SCAN+rVV10, optB88-vdW and RPBE are single points on those structures. optB88-vdW is close kin to rev-vdW-DF2, so their agreement shows little, and RPBE has no dispersion, so it binds large fragments too weakly. A star marks what is adsorbed. Each fragment is alone in its cell on a clean face, where a film that grows is crowded and rough. Energies are electronic, with no zero-point energy unless they say so. The slab is Cu64, with its lowest 32 atoms held, in a cell of 0.90 nm² by 22.5 Å, with a dipole correction. Its k-mesh is 2×2 shifted for structures and 4×4 shifted for energies, which are extrapolated from a Gaussian smearing of 0.2 eV. Each energy had a search for lower electronic states. rev-vdW-DF2's also tested for a magnet, and the other methods have spin only where it found one. Free molecules and solids were relaxed in rev-vdW-DF2 too, in cells and meshes of their own, and each method has one cutoff for them and the slab. Atoms count as bonded within 1.22 times the sum of their covalent radii plus 0.1 Å, and hollows of different stacking aren't told apart. Wavenumbers are with the slab held still, so by the reduced mass the stretch of a bond to one of its atoms is too low, by up to about half where that atom is much the lighter.", "search": "The learned potential PET-MAD relaxed 112 starts, which were made by docking it at random sites. It then tried 64 changes to the lowest. Another learned potential relaxed 144 more starts. DFT relaxed 3 of the proposed structures.", "known_errors": ["Against 9 binding energies of H, O and small molecules on Ru, Rh and Ir, derived from measurements, the mean absolute error was 0.33 eV (29% of the mean size) in rev-vdW-DF2, 0.49 (43%) in r²SCAN+rVV10, 0.33 (29%) in optB88-vdW and 0.29 (25%) in RPBE. In rev-vdW-DF2, all of them were too strong. RPBE's error is mostly that of NH₃ and two alkanes, which it binds too weakly or not at all. In rev-vdW-DF2, 7 differences between them of over 0.2 eV (0.61 on average) were 25% off, and 100% had the right sign. So rev-vdW-DF2 missed our pass mark (0.2 eV and 25%, with differences under 50% off and 85% right in sign). Trends between faces are barely tested. No measured case had a halogen, a precursor or a large ligand, or was on Mo or a compound.", "A random 75 early fragments were searched again, about three times as hard and from another seed. In rev-vdW-DF2 that found a state over 0.1 eV lower (3% of a mean formation energy) in 6 of them, by at most 0.8 eV. The larger ones among them had had about 50 to 65 starts on PET-MAD, where later ones have 112."], "formation_energy_eV": {"reaction": "2 CH4(g) + H2O(g) → CH3CO* + 3.5 H2(g)", "rev-vdW-DF2": 2.62, "r²SCAN+rVV10": 2.73, "optB88-vdW": 2.52, "RPBE": 3.45, "range": "0.93 eV, 33% of their mean size (0.21 eV without RPBE)", "signs": "agree"}, "in_rev-vdW-DF2": {"bonded": "C to 1 Cu; O to 1 Cu", "bonds_to_the_slab_Å": {"C5–Cu(s)": [1.95], "O6–Cu(s)": [2.12]}, "own_bonds_Å": {"C1–H2": 1.1, "C1–H3": 1.1, "C1–H4": 1.1, "C1–C5": 1.5, "C5–O6": 1.24}, "bader_charge_e": -0.29, "bader_charges_e": {"C1": -0.0, "H2": 0.04, "H3": 0.04, "H4": 0.03, "C5": 0.69, "O6": -1.1}, "work_function_eV": {"clean": 5.02, "with_it": 4.57}, "d_band_centre_of_the_bonded_atoms_when_clean_eV": -2.44, "largest_move_of_a_slab_atom_Å": 0.1, "wavenumbers_cm-1": "43 87 108 117 194 262 349 561 900 931 1069 1307 1390 1393 1495 2930 3001 3023", "structure_Å": "C1 0.00 0.00 3.12; H2 0.46 -1.00 3.09; H3 -1.09 -0.16 3.07; H4 0.28 0.52 4.05; C5 0.44 0.77 1.91; O6 1.05 1.84 2.06; Cu(s) 0.10 0.16 0.09; Cu(s) 1.43 2.46 0.07"}, "run_times": ["a search for a fragment's poses with the learned potential PET-MAD (70 atoms): 539 s on 16 vCPUs (AMD EPYC).", "relaxations with a learned potential, and not DFT (70 atoms): 13 s on one shared H100.", "rev-vdW-DF2 relaxation of a slab, 4 runs (64 to 70 atoms): 33 to 309 s each on 16 vCPUs (AMD EPYC, Intel Xeon).", "rev-vdW-DF2 single point on a slab, with a search for lower electronic states, 3 runs (64 to 70 atoms): 61 to 1,523 s each on 16 vCPUs (AMD EPYC, Intel Xeon).", "r²SCAN+rVV10 single point on a slab, with a search for lower electronic states, 2 runs (64 to 70 atoms): 156 to 190 s each on 16 vCPUs (AMD EPYC).", "optB88-vdW single point on a slab, with a search for lower electronic states, 2 runs (64 to 70 atoms): 51 to 90 s each on 16 vCPUs (AMD EPYC).", "RPBE single point on a slab, with a search for lower electronic states, 2 runs (64 to 70 atoms): 42 to 67 s each on 16 vCPUs (AMD EPYC).", "rev-vdW-DF2 force constants of an adsorbate by finite differences in the DFT code (70 atoms): 427 s on 16 vCPUs (AMD EPYC)."]}